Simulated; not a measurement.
{"material": "amorphous SiO₂/largely crystalline HfO₂ with an oxide layer of 75% Ba and 25% Ag", "family": "dipole layers between amorphous silica and largely crystalline hafnia", "design": {"dopant": "Ba", "codopant": "Ag", "share": 25}, "added_cations_1e14_per_cm2": {"Ag": 1.81, "Ba": 5.44}, "method": "Learned potentials made this structure. NEP89 quenched the two films, and PET-MAD relaxed them, and then, with every mass set to 25 u, melted the middle of the stack at 5000 K, held it at 3200 K for 4.5 ps, cooled it to 1400 K in 9 ps and then to 100 K, and relaxed it. r²SCAN at 500 eV (PAW, Γ point, dipole correction) then relaxed it for up to 12 steps, towards 0.12 eV/Å. Atoms tagged 0 stayed where the potentials put them, and those tagged 2 moved as one body. The undoped stacks' and crystalline oxides' values were calculated beforehand in the DFT code, with the same PAW files. A threshold shift is the vacuum step of a blank, which is the same stack with a layer of HfO₂, less this stack's.", "check_against_measurements": "This method missed its check: for six elements, differences between mean shifts were 0.32 V off, where 0.25 was allowed and predicting no change gives 0.44. That supports a large change's direction, and not its size. The other quantities are unchecked. No measured shift was compared for Ag. No measured shift was compared for Ba.", "limits": "There is no silicon channel, gate metal or fixed charge, and the layer was put at the interface by hand. The potentials have no explicit long-range electrostatics. PET-MAD's energies favour large dipoles more than r²SCAN's do, so it probably exaggerates differences between layers. The slab's free faces can set its gap. The melt's height is fixed by an assumed volume for each oxide, which the added thickness mostly repeats.", "note": "This is one small glass. Its step scatters from glass to glass by 0.6 to 1.2 V, depending on the layer, so only the mean of many is a prediction. A state's shares are as the DFT code divides it among the atoms, and another division would give other shares.", "zero_of_the_shifts": "The blank only adds HfO₂ to HfO₂, which should shift nothing, yet its vacuum step lies 0.26 ± 0.05 V from that of the stack with no layer, for an unknown cause. So the zero of these shifts is unsure by about that much, and those from the blank were mostly more negative than the measured ones.", "threshold_shift_of_all_cells_V": {"mean": -1.365, "standard_error": 0.095, "cells": 126, "mean_from_the_stack_with_no_layer": -1.102}, "r2SCAN": {"vacuum_step_hafnia_less_silica_eV": 1.018, "slab_gap_eV": 2.116, "highest_filled_state_shares": {"O": 0.95, "Si": 0.0, "Hf": 0.03, "Ba": 0.01, "Ag": 0.0}, "lowest_empty_state_shares": {"O": 0.42, "Si": 0.07, "Hf": 0.0, "Ba": 0.07, "Ag": 0.44}, "threshold_shift_V": -2.072, "largest_force_left_eV_per_angstrom": 0.809, "dopants": {"Ag": {"effective_coordination_number": 2.11, "oxygen_bond_angstrom": 2.139, "share_of_its_oxygens_on_Si": 1.0, "share_of_its_oxygens_on_Hf": 0.0}, "Ba": {"effective_coordination_number": 5.48, "oxygen_bond_angstrom": 2.652, "share_of_its_oxygens_on_Si": 0.47, "share_of_its_oxygens_on_Hf": 0.69}}, "Si_O_Si_bridges": 41, "oxygens_on_one_Si": 14, "O_O_bonds": 0}, "structure_from_the_learned_potentials": {"cell_angstrom": [10.5, 10.5, 29.0], "elements": "O Si O O O Si Si Si Si O O Si O O Si O O Si O O O Si O O O O O Si Si Si O O O O O Si O Si O Si O O O Si Si O O O Si Si O O Si O Si O O O O O O Si O O Si O O O O O O Si Hf O O Hf O Hf O Hf O O Hf O Hf O O O O O Hf Hf Hf O O Hf O O O Hf O Hf O Hf O O O O Hf Hf Hf Hf O Hf O O O Hf O O O O O Hf O Hf O O O O Hf O O O O Hf O O O O O Hf O O Ba Ba O O O O Ba O Ag Ag Ba Ba Ba O O", "tags": "000101101000011110101101111000110100010111000001100111101000011001010111222211211122221111112221221122221111221112222112212122111112211121222211111111111111111", "positions_angstrom": [[9.705, 2.914, 5.084], [5.353, 4.503, 6.494], [2.316, 9.972, 5.608], [6.28, 3.219, 10.17], [0.91, 6.389, 7.424], [0.488, 7.136, 14.32], [4.62, 0.76, 13.092], [0.956, 6.766, 5.825], [1.851, 7.137, 11.535], [6.154, 0.969, 7.69], [7.594, 1.298, 5.522], [10.492, 2.656, 8.234], [0.578, 3.699, 7.138], [5.391, 10.023, 9.766], [4.92, 2.525, 10.672], [1.465, 7.163, 9.905], [2.247, 10.228, 10.03], [9.18, 1.547, 5.86], [5.351, 1.528, 11.852], [6.654, 5.392, 6.115], [1.186, 3.577, 11.418], [2.308, 9.901, 11.633], [1.204, 1.643, 8.612], [0.812, 9.971, 12.219], [4.489, 9.533, 15.987], [3.858, 2.016, 18.079], [9.122, 3.989, 12.166], [7.882, 5.614, 7.121], [3.874, 9.891, 6.145], [2.011, 6.292, 8.61], [1.7, 7.712, 15.236], [6.255, 5.847, 10.245], [5.508, 2.968, 5.978], [2.649, 5.735, 11.731], [10.183, 0.298, 5.511], [0.75, 9.684, 6.074], [4.953, 0.424, 5.442], [8.465, 3.808, 13.744], [9.308, 1.839, 7.459], [2.452, 4.376, 10.841], [10.15, 10.213, 9.876], [3.797, 3.568, 11.215], [0.666, 5.363, 5.002], [6.073, 1.426, 6.124], [3.725, 6.947, 6.307], [9.153, 5.271, 6.276], [5.13, 4.514, 8.116], [2.296, 4.826, 9.272], [10.112, 3.137, 11.234], [10.303, 4.247, 5.817], [4.221, 5.457, 5.85], [9.908, 3.284, 9.608], [1.03, 0.09, 9.042], [8.709, 9.662, 12.084], [6.36, 4.579, 9.296], [3.804, 10.355, 7.709], [9.923, 1.59, 11.646], [2.442, 7.147, 5.371], [4.506, 8.368, 6.07], [0.769, 9.697, 7.707], [0.193, 8.203, 5.608], [5.751, 9.504, 15.036], [6.733, 8.194, 14.944], [7.91, 7.113, 7.771], [4.909, 0.551, 8.659], [2.871, 8.38, 11.744], [7.689, 4.542, 8.342], [4.236, 1.829, 9.38], [3.37, 6.848, 7.904], [3.141, 0.434, 12.5], [5.389, 9.877, 13.436], [9.937, 10.486, 11.539], [0.935, 6.564, 23.56], [0.926, 2.562, 21.992], [0.934, 5.088, 22.176], [4.433, 1.31, 23.572], [2.537, 3.612, 20.301], [1.071, 9.281, 19.653], [2.684, 5.414, 23.992], [0.788, 2.547, 19.724], [7.907, 5.249, 14.151], [5.948, 7.576, 19.169], [6.182, 3.974, 22.466], [6.184, 0.162, 23.998], [0.931, 1.307, 23.571], [7.93, 10.341, 22.177], [6.063, 2.043, 19.992], [1.192, 5.446, 17.411], [9.541, 9.31, 20.324], [9.618, 7.98, 14.603], [7.888, 8.355, 19.417], [4.364, 3.037, 19.593], [7.933, 6.563, 23.562], [4.429, 7.811, 21.984], [0.933, 10.342, 22.17], [0.262, 4.134, 16.045], [2.681, 2.604, 23.946], [7.928, 2.564, 21.986], [9.719, 0.148, 16.326], [8.995, 1.507, 17.588], [6.185, 7.854, 23.94], [7.932, 1.312, 23.57], [4.434, 10.339, 22.183], [2.683, 3.972, 22.47], [0.528, 7.413, 18.851], [9.334, 1.703, 19.651], [5.058, 4.908, 19.482], [6.488, 9.636, 20.44], [6.182, 9.225, 22.468], [9.682, 9.228, 22.456], [6.274, 2.354, 15.391], [1.866, 7.347, 17.27], [8.251, 8.162, 17.424], [4.433, 6.558, 23.567], [2.676, 7.856, 23.937], [9.675, 2.608, 23.948], [7.928, 7.813, 21.977], [10.008, 5.604, 18.87], [2.849, 8.801, 20.376], [9.684, 5.419, 23.99], [4.432, 5.087, 22.177], [0.669, 7.23, 12.616], [9.683, 7.859, 23.927], [4.419, 6.751, 19.892], [4.429, 2.56, 21.987], [2.681, 9.225, 22.462], [4.502, 1.687, 14.383], [0.274, 2.634, 17.702], [10.065, 4.171, 20.268], [9.166, 4.903, 17.261], [8.491, 9.168, 15.816], [9.684, 0.164, 23.988], [6.183, 5.412, 23.99], [7.758, 0.081, 18.465], [8.397, 6.472, 19.516], [7.597, 0.916, 20.298], [2.678, 0.162, 23.991], [1.479, 0.737, 19.594], [7.932, 5.091, 22.174], [0.935, 7.813, 21.973], [6.18, 2.605, 23.941], [9.681, 3.976, 22.471], [5.385, 4.014, 15.727], [7.508, 2.548, 16.933], [7.733, 7.086, 12.683], [5.725, 7.783, 8.874], [7.225, 2.744, 13.722], [1.87, 3.2, 15.453], [3.552, 6.989, 18.171], [1.824, 9.306, 17.786], [2.171, 0.862, 16.18], [9.55, 3.171, 14.747], [7.052, 10.138, 10.98], [9.182, 8.443, 8.799], [4.574, 10.04, 18.56], [6.815, 5.74, 16.955], [3.447, 4.452, 14.304], [0.468, 5.564, 14.589], [6.901, 0.115, 15.509]]}, "structure_after_r2SCAN": {"cell_angstrom": [10.5, 10.5, 29.0], "elements": "O Si O O O Si Si Si Si O O Si O O Si O O Si O O O Si O O O O O Si Si Si O O O O O Si O Si O Si O O O Si Si O O O Si Si O O Si O Si O O O O O O Si O O Si O O O O O O Si Hf O O Hf O Hf O Hf O O Hf O Hf O O O O O Hf Hf Hf O O Hf O O O Hf O Hf O Hf O O O O Hf Hf Hf Hf O Hf O O O Hf O O O O O Hf O Hf O O O O Hf O O O O Hf O O O O O Hf O O Ba Ba O O O O Ba O Ag Ag Ba Ba Ba O O", "tags": "000101101000011110101101111000110100010111000001100111101000011001010111222211211122221111112221221122221111221112222112212122111112211121222211111111111111111", "positions_angstrom": [[9.705, 2.914, 5.084], [5.353, 4.503, 6.494], [2.316, 9.972, 5.608], [6.294, 3.204, 10.117], [0.91, 6.389, 7.424], [0.658, 7.239, 14.062], [4.85, 0.69, 13.003], [0.956, 6.766, 5.825], [1.924, 7.184, 11.423], [6.154, 0.969, 7.69], [7.594, 1.298, 5.522], [10.492, 2.656, 8.234], [0.578, 3.699, 7.138], [5.443, 10.039, 9.758], [4.933, 2.534, 10.641], [1.509, 7.239, 9.823], [2.318, 10.248, 9.99], [9.18, 1.547, 5.86], [5.466, 1.565, 11.789], [6.654, 5.392, 6.115], [1.167, 3.592, 11.387], [2.44, 9.899, 11.588], [1.204, 1.643, 8.612], [0.965, 10.013, 12.226], [4.618, 8.722, 15.452], [4.967, 1.725, 17.358], [9.077, 3.843, 12.177], [7.882, 5.614, 7.121], [3.874, 9.891, 6.145], [2.011, 6.292, 8.61], [2.121, 7.594, 14.629], [6.277, 5.827, 10.254], [5.508, 2.968, 5.978], [2.674, 5.769, 11.664], [10.183, 0.298, 5.511], [0.75, 9.684, 6.074], [4.953, 0.424, 5.442], [8.489, 3.525, 13.805], [9.308, 1.839, 7.459], [2.447, 4.373, 10.846], [10.226, 10.146, 9.898], [3.818, 3.587, 11.173], [0.666, 5.363, 5.002], [6.073, 1.426, 6.124], [3.725, 6.947, 6.307], [9.153, 5.271, 6.276], [5.13, 4.514, 8.116], [2.267, 4.829, 9.269], [10.118, 3.084, 11.232], [10.303, 4.247, 5.817], [4.221, 5.457, 5.85], [9.892, 3.27, 9.602], [1.062, 0.083, 9.041], [8.814, 9.596, 12.077], [6.365, 4.574, 9.288], [3.804, 10.355, 7.709], [10.005, 1.531, 11.607], [2.442, 7.147, 5.371], [4.506, 8.368, 6.07], [0.769, 9.697, 7.707], [0.193, 8.203, 5.608], [5.966, 9.189, 14.703], [7.215, 8.149, 14.547], [7.91, 7.113, 7.771], [4.909, 0.551, 8.659], [3.001, 8.373, 11.637], [7.689, 4.542, 8.342], [4.227, 1.826, 9.364], [3.37, 6.848, 7.904], [3.338, 0.374, 12.448], [5.659, 9.797, 13.162], [10.045, 10.431, 11.563], [1.732, 6.391, 22.925], [1.723, 2.389, 21.357], [1.732, 4.914, 21.541], [5.23, 1.137, 22.938], [3.351, 3.405, 19.613], [1.831, 9.152, 19.055], [3.481, 5.241, 23.358], [1.599, 2.317, 19.082], [7.932, 4.976, 14.201], [6.732, 7.214, 18.958], [6.979, 3.8, 21.831], [6.982, -0.011, 23.364], [1.728, 1.134, 22.937], [8.728, 10.168, 21.543], [6.921, 2.013, 19.505], [1.968, 5.454, 16.522], [10.311, 9.164, 19.681], [9.949, 8.18, 14.536], [8.652, 7.985, 19.098], [5.199, 2.826, 18.972], [8.73, 6.39, 22.928], [5.226, 7.638, 21.35], [1.73, 10.169, 21.536], [0.858, 4.151, 15.382], [3.478, 2.431, 23.312], [8.725, 2.39, 21.352], [10.078, 0.383, 15.617], [9.621, 1.86, 16.878], [6.982, 7.68, 23.305], [8.729, 1.139, 22.936], [5.231, 10.165, 21.549], [3.48, 3.799, 21.836], [1.497, 7.219, 18.284], [10.154, 1.584, 18.941], [5.779, 4.684, 18.91], [7.306, 9.518, 19.761], [6.979, 9.052, 21.833], [10.479, 9.055, 21.822], [6.235, 2.229, 15.657], [2.739, 7.368, 16.62], [8.696, 8.077, 17.123], [5.23, 6.385, 22.933], [3.473, 7.683, 23.303], [10.472, 2.435, 23.314], [8.725, 7.64, 21.343], [10.958, 5.414, 18.318], [3.618, 8.582, 19.737], [10.481, 5.245, 23.355], [5.229, 4.914, 21.542], [0.64, 7.361, 12.342], [10.48, 7.686, 23.293], [5.075, 6.514, 19.41], [5.226, 2.386, 21.352], [3.478, 9.051, 21.828], [4.708, 1.452, 14.365], [1.195, 2.528, 17.05], [10.952, 3.987, 19.671], [9.946, 4.479, 16.933], [8.706, 9.406, 15.719], [10.481, -0.009, 23.353], [6.98, 5.239, 23.356], [8.445, 0.25, 17.625], [9.347, 6.186, 19.017], [8.41, 0.776, 19.574], [3.475, -0.012, 23.356], [2.466, 0.576, 19.015], [8.729, 4.918, 21.54], [1.732, 7.64, 21.339], [6.977, 2.431, 23.307], [10.478, 3.802, 21.837], [5.534, 3.993, 15.809], [7.884, 2.725, 16.686], [8.33, 6.79, 12.645], [5.7, 7.765, 8.945], [7.316, 2.433, 13.874], [2.33, 3.258, 14.479], [4.375, 6.884, 17.622], [2.373, 9.254, 17.13], [2.304, 0.743, 15.399], [9.785, 2.982, 14.653], [7.132, 10.036, 10.98], [9.116, 8.461, 8.873], [5.314, 9.712, 17.928], [7.503, 5.45, 16.76], [4.095, 4.814, 14.122], [0.332, 5.668, 14.159], [6.768, -0.119, 15.569]]}, "run_times": ["melt and quench of 2 cells with the learned potential PET-MAD, 64 runs (159 atoms): 2,078 to 5,082 s each on 4 vCPUs (AMD EPYC, Intel Xeon).", "r²SCAN relaxation, 126 runs (159 atoms): 127 to 819 s each on 16 vCPUs (AMD EPYC, Intel Xeon).", "HSE06 single point, 4 runs (159 atoms): 568 to 1,014 s each on 16 vCPUs (AMD EPYC, Intel Xeon)."]}